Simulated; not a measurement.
{"formula": "LiAgYCl5", "space_group": "C2/c", "property": "refractive index and optical absorption", "method": {"name": "r²SCAN+rVV10 by independent particles, moved to HSE06's gap, without excitons, local fields, phonons or spin–orbit coupling", "program": "dft", "known_error": "In our tests on 54 crystals with direct gaps over 1.2 eV, it missed the refractive index measured below the gap by 3% on average, while Abbe numbers were about a quarter too high, and absorption near the edge was often only half the measured."}, "notes": ["The onsets rest on HSE06's gap, which is too narrow in such halides, and leave out excitons, which lower a real edge and so take back part of that error. In our tests on five, that gap lay from 1.5 eV under the measured edge of absorption to 0.3 above it.", "The remaining notes are on the crystal's structure and ground state.", "r²SCAN+rVV10 puts Cu's and Ag's filled d levels too high, so such a compound's gap is typically 1 to 2 eV too narrow, and can close."], "values": {"refractive_index_at_long_wavelengths": 1.77, "electronic_permittivity": 3.13, "refractive_index_at_589_nm": 1.8, "refractive_index_at_589_nm_by_polarisation": {"at 23° from c": 1.77, "along b": 1.8, "at 43° from a": 1.82}, "birefringence_at_long_wavelengths": 0.05, "birefringence_at_589_nm": 0.054, "abbe_number": 39, "onset_of_direct_absorption_at_1_per_μm_eV": 5.47, "onset_above_band_gap_eV": 0.51, "onset_of_direct_absorption_at_10_per_μm_eV": 5.7, "direct_absorption_at_589_nm_per_μm": 0, "efficiency_of_an_ideal_solar_cell_0.5_μm_thick_by_direct_absorption_percent": 0.0}, "structure": {"cell": {"a": 7.195, "b": 12.352, "c": 9.533, "beta": 110.02}, "sites": [["Li", "4e", 0, 0.285, 0.25], ["Ag", "4e", 0, 0.5623, 0.25], ["Y", "4a", 0, 0, 0], ["Cl", "4e", 0, 0.9082, 0.25], ["Cl", "8f", 0.1551, 0.404, 0.4548], ["Cl", "8f", 0.1819, 0.173, 0.1427]], "relaxed_in": "r²SCAN+rVV10", "starting_structure": "a calculated one from the Alexandria database"}, "ground_state": {"method": "r²SCAN+rVV10", "program": "dft", "energy_above_hull_meV_per_atom": 46, "magnetic_order": "none"}, "notes_on_the_results": {"notes": ["Every transition is moved up by 1.05 eV, which makes the least direct gap 4.96 eV, as in HSE06. That is also its band gap.", "The transition across r²SCAN+rVV10's least direct gap, at Γ, is forbidden or nearly so: its Kane energy 2|p|²/m is under 0.01 eV. The first transition at that point whose mean Kane energy is 1 eV or more lies 0.87 eV higher.", "Direct absorption that is under 1 per μm, but can still matter in a thick piece, begins at the least direct gap of 4.96 eV.", "The polarisations' onsets lie close together: their spread, from where one reaches 1 per μm to where all do, is 0.04 eV.", "Up to 12 eV, the mean ε₂, smoothed by 0.1 eV, has peaks of 2.2 at 6.5 eV and 4.7 at 9.7 eV."]}, "run_times": {"this_property": ["HSE06 single point with band energies (16 atoms, 18 k-points, bands at 5 k-points): 15 s on 16 vCPUs (AMD EPYC).", "r²SCAN+rVV10 single point with independent-particle optics (16 atoms, 45 k-points, 151 bands, k·p interpolation between the k-points): 72 s on 4 vCPUs (AMD EPYC).", "r²SCAN+rVV10 single point with independent-particle optics (16 atoms, 45 k-points, 1 k-point for the optics, 47 empty bands): 31 s on 4 vCPUs (AMD EPYC).", "Together these used 11 vCPU-minutes."]}}